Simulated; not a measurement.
{"material": "In(101) on CaMoO₄(001) (scheelite structure)", "family": "metal films on oxides and halides", "design": {"metal": "In(101)", "substrate": "CaMoO4(001)"}, "interface": "In(101) on CaMoO₄(001) (scheelite structure)", "metal_structure": "body-centred tetragonal", "model": "A clean film on a clean face, at 0 K. It is strained to a common cell with at least six of its atoms to a layer, and never to a smaller one or a multiple of that, even where the two lattices match, so it usually meets the face at many different sites. The work of adhesion is the work to part them, or twice the metal's surface energy if that is less. The contact angle follows from it by the Young–Dupré equation.", "method": "r²SCAN+rVV10 with PAW at 450 eV, in the DFT code. The learned potential PET-MAD searched for the face's reconstruction and the film's placing, and DFT relaxed the lowest that it found, with the ceramic's lower half held and the film's outer layers rigid. There is no dipole correction. Each material's crystal and surface energy, and an insulator's band edges, were calculated once beforehand, and aren't among this design's timed runs.", "check_against_measurements": {"summary": "The work of adhesion was compared with published wetting, mostly read at second hand (Harding 1970, Ogino 1973, Li 1992, Gladkikh 2015, and others). Nearly all is of liquid drops, whose works were divided by 0.78, the median ratio of the liquids' measured tensions to the calculated surface energies. On 46 pairs, changes were 0.73 J/m² off, against 0.84 for predicting none, but changes of substrate alone were no better than predicting none, and Fe, Co and Ni on silica came out about 1 J/m² too low. So the least change is supported only for a change of metal. A single contact angle, fitted to all pairs, does better, at 0.60. Pairs that reacted in the laboratory were left out, though some are allowed here, such as Ti on MgO. The angle was not scored, and the height and the barrier are unchecked. Three pairs that were found later, on Y₂O₃ and BaTiO₃, were missed by 0.4 to 0.6 J/m², and leave those figures nearly as they are. Only 16 of the listed crystals were compared, so the rest are unchecked, as are films of Sb, Bi and compounds.", "properties": {"work of adhesion": {"bar": "missed, with an error in a change of 0.73 J/m² where at most 0.45 was allowed, and 73% of signs right where 80% were needed", "least_change_taken_as_resolved": "0.8 J/m²"}}, "failed": {"a work of adhesion's change between two substrates": "an error in a change of 0.68 J/m², against a bar of 0.45 and 0.60 for predicting no change"}}, "known_limit": "The work to part is the strained film's, while the metal's surface energy is the unstrained one. The contact angle, the cap on the work of adhesion and any interface energy therefore mix the two, and may be biased where the strain changes the film's area by over 5%, as it does in this cell. The size of that bias wasn't calculated.", "warnings": ["A barrier below about 1 eV may be no barrier at all, since r²SCAN's Fermi level stops near its own conduction edge, which lies up to 0.8 eV below HSE06's.", "There is no Hubbard U, and no spin unless the metal is a magnet, so electrons that pass to the oxide's cations are poorly described."], "work_of_adhesion_J_per_m2": 0.36, "work_to_part_J_per_m2": 0.36, "work_to_part_before_sides_relax_J_per_m2": 0.38, "work_to_part_by_PET_MAD_J_per_m2": 0.26, "given_back_as_sides_relax_J_per_m2": {"film": 0.01, "ceramic": 0.02}, "contact_angle_degrees": 108, "metal_surface_energy_J_per_m2": 0.52, "ceramic_surface_energy_mean_of_both_faces_J_per_m2": 0.72, "first_layer_above_highest_ceramic_atom_angstrom": 2.75, "first_layer_to_nearest_ceramic_atom": {"In–O": {"least_angstrom": 2.65, "mean_angstrom": 3.16, "film_atoms": 15, "film_atoms_near_the_least": 6, "near_means_within_angstrom": 0.35}, "In–Ca": {"least_angstrom": 3.93, "mean_angstrom": 4.32, "film_atoms": 15, "film_atoms_near_the_least": 7, "near_means_within_angstrom": 0.35}, "In–Mo": {"least_angstrom": 3.89, "mean_angstrom": 4.34, "film_atoms": 15, "film_atoms_near_the_least": 7, "near_means_within_angstrom": 0.35}}, "in_the_top_angstrom_of_a_cell_of_the_bare_face": "2 O and 1 Mo", "area_angstrom2": 135.3, "film_principal_strains": [-0.0028, -0.0477], "angle_as_laid_between_film_shortest_in_plane_bond_and_face_shortest_repeat_degrees": 40.6, "k_mesh": [2, 2, 1], "electron_barrier_with_HSE06_edges_eV": 0.51, "ceramic_HSE06_gap_on_its_mesh_eV": 4.86, "barrier_range_over_the_middle_atoms_eV": 0.16, "barrier_definition": "The bulk's HSE06 conduction edge, lined up on the electrostatic potential at the slab's middle atoms, less the slab's r²SCAN+rVV10 Fermi level. The range is the span of those atoms' line-ups. That span is between single sites of a thin, relaxed slab, and isn't the mean's error. In 173 test designs the innermost atoms alone moved the mean by at most about 0.25 eV.", "bulk_HSE06_and_r2SCAN_edges_seconds_on_16_CPUs": 61, "crystals": ["CaMoO₄ is indexed in I41/a, with a = 5.202 Å, c = 11.306 Å, as DFT relaxed it. It started from the Crystallography Open Database's entry 1570754, which PET-MAD relaxed first."], "structure_relaxed_by_PET_MAD": {"cell_angstrom": [[5.202, 10.404, 0.0], [-10.404, 5.202, 0.0], [0.0, 0.0, 32.825]], "elements": ["O", "O", "O", "O", "O", "O", "O", "O", "O", "O", "Ca", "Ca", "Ca", "Ca", "Ca", "Mo", "Mo", "Mo", "Mo", "Mo", "O", "O", "O", "O", "O", "O", "O", "O", "O", "O", "O", "O", "O", "O", "O", "O", "O", "O", "O", "O", "Ca", "Ca", "Ca", "Ca", "Ca", "Mo", "Mo", "Mo", "Mo", "Mo", "O", "O", "O", "O", "O", "O", "O", "O", "O", "O", "O", "O", "O", "O", "O", "O", "O", "O", "O", "O", "Ca", "Ca", "Ca", "Ca", "Ca", "Mo", "Mo", "Mo", "Mo", "Mo", "O", "O", "O", "O", "O", "O", "O", "O", "O", "O", "O", "O", "O", "O", "O", "O", "O", "O", "O", "O", "Ca", "Ca", "Ca", "Ca", "Ca", "Mo", "Mo", "Mo", "Mo", "Mo", "O", "O", "O", "O", "O", "O", "O", "O", "O", "O", "In", "In", "In", "In", "In", "In", "In", "In", "In", "In", "In", "In", "In", "In", "In", "In", "In", "In", "In", "In", "In", "In", "In", "In", "In", "In", "In", "In", "In", "In", "In", "In", "In", "In", "In", "In", "In", "In", "In", "In", "In", "In", "In", "In", "In", "In", "In", "In", "In", "In", "In", "In", "In", "In", "In", "In", "In", "In", "In", "In"], "positions_angstrom": [[-4.335, 8.962, 5.501], [-4.335, 14.164, 5.501], [0.867, 3.76, 5.501], [0.867, 8.962, 5.501], [-4.335, 3.76, 5.501], [-0.864, 6.645, 5.5], [-0.864, 11.847, 5.5], [-6.066, 6.645, 5.5], [-6.066, 11.847, 5.5], [-0.864, 1.443, 5.5], [-2.6, 5.202, 6.517], [-2.6, 10.404, 6.517], [-7.802, 5.202, 6.517], [-7.802, 10.404, 6.517], [2.602, 10.404, 6.517], [-5.2, 7.803, 6.484], [-5.2, 13.005, 6.484], [0.002, 2.601, 6.484], [0.002, 7.803, 6.484], [-5.2, 2.601, 6.484], [-1.29, 8.691, 7.385], [-6.492, 3.489, 7.385], [-6.492, 8.691, 7.385], [3.912, 8.691, 7.385], [-1.29, 3.489, 7.385], [-3.909, 6.914, 7.385], [-3.909, 12.116, 7.385], [-9.111, 6.914, 7.385], [1.293, 6.914, 7.385], [1.293, 12.116, 7.385], [-3.95, 9.563, 8.304], [-3.95, 14.765, 8.304], [1.252, 4.361, 8.304], [1.252, 9.563, 8.304], [-3.95, 4.361, 8.304], [-1.25, 6.042, 8.304], [-1.25, 11.244, 8.304], [-6.452, 6.042, 8.304], [-6.452, 11.244, 8.304], [-1.25, 0.84, 8.304], [-2.6, 7.803, 9.239], [-2.6, 13.005, 9.239], [-7.802, 7.803, 9.239], [2.602, 7.803, 9.239], [-2.6, 2.601, 9.239], [-5.201, 5.202, 9.254], [-5.201, 10.404, 9.254], [-10.403, 5.202, 9.254], [0.001, 5.202, 9.254], [0.001, 10.404, 9.254], [-0.794, 9.142, 10.218], [-5.996, 3.94, 10.218], [-5.996, 9.142, 10.218], [4.408, 9.142, 10.218], [-0.794, 3.94, 10.218], [-4.408, 6.464, 10.218], [-4.408, 11.666, 10.218], [-9.61, 6.464, 10.218], [0.794, 6.464, 10.218], [0.794, 11.666, 10.218], [-1.802, 6.456, 11.193], [-1.794, 11.67, 11.191], [-7.001, 6.457, 11.218], [-6.998, 11.649, 11.18], [-1.8, 1.261, 11.189], [-3.407, 9.142, 11.187], [-3.396, 14.351, 11.205], [1.801, 3.938, 11.186], [1.801, 9.155, 11.178], [-3.4, 3.94, 11.208], [-5.195, 7.792, 12.076], [-5.21, 12.998, 12.064], [0.003, 2.594, 12.071], [0.01, 7.8, 12.062], [0.003, 13.006, 12.078], [-2.593, 5.198, 12.147], [-2.598, 10.403, 12.122], [-7.799, 5.196, 12.162], [-7.793, 10.392, 12.13], [2.599, 10.407, 12.133], [-1.358, 9.56, 13.097], [-6.548, 4.352, 13.133], [-6.554, 9.529, 13.103], [3.856, 9.56, 13.088], [-1.351, 4.348, 13.117], [-3.844, 6.034, 13.124], [-3.834, 11.245, 13.108], [-9.04, 6.045, 13.136], [1.359, 6.036, 13.09], [1.358, 11.263, 13.108], [-3.896, 8.638, 14.092], [-3.899, 13.861, 14.048], [1.32, 3.466, 14.06], [1.302, 8.67, 14.013], [-3.902, 3.444, 14.114], [-1.281, 6.941, 14.026], [-1.308, 12.145, 14.104], [-6.492, 6.939, 14.112], [-6.498, 12.126, 14.018], [-1.298, 1.728, 14.054], [-5.187, 5.196, 14.878], [-5.202, 10.403, 14.83], [-5.22, 15.586, 14.852], [0.015, 5.205, 14.849], [0.006, 10.382, 14.838], [-2.563, 7.796, 14.937], [-2.626, 12.995, 14.955], [-7.782, 7.839, 14.961], [2.602, 7.797, 14.894], [-2.592, 2.566, 14.96], [-3.339, 6.575, 15.984], [-3.506, 11.838, 15.962], [-8.641, 6.704, 16.025], [1.756, 6.629, 15.902], [1.789, 11.75, 15.976], [-1.709, 8.965, 15.929], [-7.024, 3.787, 16.006], [-6.947, 9.041, 15.963], [3.445, 8.972, 15.899], [-1.736, 3.716, 15.979], [4.931, 9.968, 19.002], [3.887, 13.388, 18.823], [0.823, 14.018, 19.031], [-2.272, 14.445, 18.46], [5.868, 15.724, 18.942], [2.633, 16.551, 18.369], [-0.491, 17.008, 19.02], [-3.552, 17.519, 18.577], [8.122, 17.992, 18.898], [4.964, 18.84, 18.775], [1.689, 19.483, 18.98], [-1.516, 20.019, 18.553], [1.938, 10.939, 18.346], [-1.168, 11.46, 18.968], [0.854, 22.455, 18.576], [3.088, 9.556, 21.623], [2.08, 12.604, 21.626], [-1.064, 13.398, 21.634], [-4.169, 13.969, 21.622], [4.1, 15.114, 21.619], [1.043, 15.841, 21.647], [-2.188, 16.425, 21.635], [5.183, 12.005, 21.622], [6.229, 17.521, 21.628], [3.112, 18.202, 21.612], [-0.086, 18.916, 21.63], [7.255, 14.375, 21.61], [5.212, 20.613, 21.631], [2.065, 21.34, 21.617], [-1.05, 21.984, 21.626], [3.177, 9.479, 24.625], [2.136, 12.6, 24.625], [-0.985, 13.293, 24.625], [-4.106, 13.987, 24.625], [4.217, 15.027, 24.625], [1.096, 15.721, 24.625], [-2.025, 16.415, 24.625], [-5.147, 17.108, 24.625], [6.298, 17.455, 24.625], [3.177, 18.149, 24.625], [0.055, 18.842, 24.625], [-3.066, 19.536, 24.625], [5.257, 20.576, 24.625], [2.136, 21.27, 24.625], [-0.985, 21.963, 24.625], [3.389, 11.452, 27.324], [2.348, 14.573, 27.324], [-0.773, 15.266, 27.324], [-3.894, 15.96, 27.324], [4.429, 17.0, 27.324], [1.308, 17.694, 27.324], [-1.813, 18.388, 27.324], [5.47, 13.879, 27.324], [6.51, 19.428, 27.324], [3.389, 20.122, 27.324], [0.268, 20.815, 27.324], [-2.854, 21.509, 27.324], [0.268, 12.145, 27.324], [-2.854, 12.839, 27.324], [-0.773, 23.936, 27.324]]}, "structure_relaxed_by_DFT": {"cell_angstrom": [[5.202, 10.404, 0.0], [-10.404, 5.202, 0.0], [0.0, 0.0, 32.825]], "elements": ["O", "O", "O", "O", "O", "O", "O", "O", "O", "O", "Ca", "Ca", "Ca", "Ca", "Ca", "Mo", "Mo", "Mo", "Mo", "Mo", "O", "O", "O", "O", "O", "O", "O", "O", "O", "O", "O", "O", "O", "O", "O", "O", "O", "O", "O", "O", "Ca", "Ca", "Ca", "Ca", "Ca", "Mo", "Mo", "Mo", "Mo", "Mo", "O", "O", "O", "O", "O", "O", "O", "O", "O", "O", "O", "O", "O", "O", "O", "O", "O", "O", "O", "O", "Ca", "Ca", "Ca", "Ca", "Ca", "Mo", "Mo", "Mo", "Mo", "Mo", "O", "O", "O", "O", "O", "O", "O", "O", "O", "O", "O", "O", "O", "O", "O", "O", "O", "O", "O", "O", "Ca", "Ca", "Ca", "Ca", "Ca", "Mo", "Mo", "Mo", "Mo", "Mo", "O", "O", "O", "O", "O", "O", "O", "O", "O", "O", "In", "In", "In", "In", "In", "In", "In", "In", "In", "In", "In", "In", "In", "In", "In", "In", "In", "In", "In", "In", "In", "In", "In", "In", "In", "In", "In", "In", "In", "In", "In", "In", "In", "In", "In", "In", "In", "In", "In", "In", "In", "In", "In", "In", "In", "In", "In", "In", "In", "In", "In", "In", "In", "In", "In", "In", "In", "In", "In", "In"], "positions_angstrom": [[-4.335, 8.962, 5.501], [-4.335, 14.164, 5.501], [0.867, 3.76, 5.501], [0.867, 8.962, 5.501], [-4.335, 3.76, 5.501], [-0.864, 6.645, 5.5], [-0.864, 11.847, 5.5], [-6.066, 6.645, 5.5], [-6.066, 11.847, 5.5], [-0.864, 1.443, 5.5], [-2.6, 5.202, 6.517], [-2.6, 10.404, 6.517], [-7.802, 5.202, 6.517], [-7.802, 10.404, 6.517], [2.602, 10.404, 6.517], [-5.2, 7.803, 6.484], [-5.2, 13.005, 6.484], [0.002, 2.601, 6.484], [0.002, 7.803, 6.484], [-5.2, 2.601, 6.484], [-1.29, 8.691, 7.385], [-6.492, 3.489, 7.385], [-6.492, 8.691, 7.385], [3.912, 8.691, 7.385], [-1.29, 3.489, 7.385], [-3.909, 6.914, 7.385], [-3.909, 12.116, 7.385], [-9.111, 6.914, 7.385], [1.293, 6.914, 7.385], [1.293, 12.116, 7.385], [-3.95, 9.563, 8.304], [-3.95, 14.765, 8.304], [1.252, 4.361, 8.304], [1.252, 9.563, 8.304], [-3.95, 4.361, 8.304], [-1.25, 6.042, 8.304], [-1.25, 11.244, 8.304], [-6.452, 6.042, 8.304], [-6.452, 11.244, 8.304], [-1.25, 0.84, 8.304], [-2.6, 7.803, 9.239], [-2.6, 13.005, 9.239], [-7.802, 7.803, 9.239], [2.602, 7.803, 9.239], [-2.6, 2.601, 9.239], [-5.201, 5.202, 9.254], [-5.201, 10.404, 9.254], [-10.403, 5.202, 9.254], [0.001, 5.202, 9.254], [0.001, 10.404, 9.254], [-0.794, 9.142, 10.218], [-5.996, 3.94, 10.218], [-5.996, 9.142, 10.218], [4.408, 9.142, 10.218], [-0.794, 3.94, 10.218], [-4.408, 6.464, 10.218], [-4.408, 11.666, 10.218], [-9.61, 6.464, 10.218], [0.794, 6.464, 10.218], [0.794, 11.666, 10.218], [-1.8, 6.441, 11.134], [-1.793, 11.657, 11.14], [-6.998, 6.443, 11.154], [-6.997, 11.638, 11.127], [-1.798, 1.24, 11.132], [-3.408, 9.157, 11.136], [-3.4, 14.371, 11.141], [1.797, 3.961, 11.132], [1.798, 9.17, 11.13], [-3.405, 3.955, 11.154], [-5.199, 7.795, 12.108], [-5.203, 13.005, 12.087], [0.002, 2.602, 12.095], [0.004, 7.806, 12.087], [-0.001, 13.01, 12.115], [-2.597, 5.203, 12.121], [-2.6, 10.405, 12.104], [-7.801, 5.201, 12.132], [-7.8, 10.402, 12.112], [2.598, 10.408, 12.115], [-1.357, 9.553, 13.061], [-6.553, 4.346, 13.087], [-6.559, 9.527, 13.063], [3.849, 9.544, 13.057], [-1.36, 4.336, 13.077], [-3.847, 6.049, 13.079], [-3.836, 11.264, 13.068], [-9.037, 6.075, 13.084], [1.356, 6.064, 13.054], [1.355, 11.277, 13.065], [-3.905, 8.675, 13.976], [-3.908, 13.907, 13.922], [1.306, 3.507, 13.942], [1.306, 8.707, 13.926], [-3.91, 3.478, 14.014], [-1.288, 6.91, 13.921], [-1.298, 12.13, 14.006], [-6.491, 6.916, 13.993], [-6.5, 12.105, 13.917], [-1.297, 1.701, 13.928], [-5.195, 5.203, 14.889], [-5.202, 10.406, 14.836], [-5.2, 15.612, 14.847], [0.006, 5.208, 14.85], [0.0, 10.396, 14.851], [-2.579, 7.791, 14.823], [-2.634, 13.014, 14.833], [-7.792, 7.84, 14.832], [2.611, 7.809, 14.797], [-2.589, 2.569, 14.84], [-3.367, 6.606, 15.864], [-3.523, 11.881, 15.848], [-8.659, 6.726, 15.894], [1.768, 6.664, 15.819], [1.806, 11.776, 15.857], [-1.724, 8.94, 15.831], [-7.051, 3.784, 15.894], [-6.956, 9.012, 15.845], [3.463, 8.954, 15.816], [-1.715, 3.692, 15.868], [4.936, 9.953, 18.782], [3.887, 13.282, 18.745], [0.82, 13.973, 18.773], [-2.308, 14.486, 18.485], [5.874, 15.67, 18.72], [2.736, 16.466, 18.424], [-0.403, 17.017, 18.737], [-3.525, 17.572, 18.548], [8.067, 17.991, 18.789], [4.944, 18.81, 18.663], [1.734, 19.487, 18.766], [-1.474, 20.057, 18.579], [1.93, 10.822, 18.35], [-1.196, 11.454, 18.758], [0.805, 22.476, 18.534], [3.14, 9.583, 21.524], [2.106, 12.647, 21.549], [-1.007, 13.407, 21.518], [-4.122, 14.068, 21.525], [4.157, 15.123, 21.511], [1.084, 15.818, 21.507], [-2.053, 16.498, 21.534], [5.269, 11.994, 21.535], [6.244, 17.534, 21.525], [3.123, 18.235, 21.533], [-0.01, 18.93, 21.52], [7.307, 14.436, 21.531], [5.226, 20.632, 21.508], [2.112, 21.382, 21.525], [-0.993, 22.056, 21.554], [3.146, 9.471, 24.545], [2.106, 12.593, 24.545], [-1.016, 13.286, 24.545], [-4.137, 13.98, 24.545], [4.186, 15.02, 24.545], [1.065, 15.714, 24.545], [-2.056, 16.407, 24.545], [-5.177, 17.101, 24.545], [6.267, 17.448, 24.545], [3.146, 18.141, 24.545], [0.025, 18.835, 24.545], [-3.096, 19.529, 24.545], [5.227, 20.569, 24.545], [2.106, 21.263, 24.545], [-1.016, 21.956, 24.545], [3.358, 11.444, 27.244], [2.318, 14.566, 27.244], [-0.804, 15.259, 27.244], [-3.925, 15.953, 27.244], [4.398, 16.993, 27.244], [1.277, 17.687, 27.244], [-1.844, 18.38, 27.244], [5.439, 13.872, 27.244], [6.479, 19.421, 27.244], [3.358, 20.114, 27.244], [0.237, 20.808, 27.244], [-2.884, 21.502, 27.244], [0.237, 12.138, 27.244], [-2.884, 12.832, 27.244], [-0.804, 23.929, 27.244]]}, "run_times": ["search of a film's placings with PET-MAD (180 atoms): 173 s on 16 vCPUs (Intel Xeon).", "r²SCAN+rVV10 relaxation of a slab, 5 runs (60 to 180 atoms): 27 to 378 s each on 16 vCPUs (AMD EPYC, Intel Xeon).", "r²SCAN+rVV10 levels of a slab (180 atoms): 144 s on 16 vCPUs (Intel Xeon)."]}